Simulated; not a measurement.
{"step": "NH3* → NH2* + H*", "covered_by": "NH*, 6 in the cell, or 6.4 a nm²", "face": "NiAl(110)", "about": "Part of a network of reactions for the thermal atomic layer deposition of NiAl on itself. The slab was cut from the crystal at rev-vdW-DF2's lattice (a = 2.881 Å), and is 6.2 Å thick, with its lowest 50% of atoms held and Al and Ni outermost. In rev-vdW-DF2 it had the lowest surface energy of 8 endings of 5 low-index faces that aren't polar, each in its smallest cell, at chemical potentials midway between those of the film's equilibria with its two neighbouring solids. In rev-vdW-DF2's tests of this slab with Cl, CO and an adatom, a finer k-mesh than the energies' moved an energy of adsorption by up to 0.02 eV (1.2%), a wider cell (where the site was the same) by 0.01 eV (1.1%), and more held layers by 0.04 eV (2.9%), where the percentages are of those energies' mean size.", "method": "Plane-wave PAW DFT in our DFT code. rev-vdW-DF2 made the structures and vibrations, from starts that learned potentials proposed, and r²SCAN+rVV10, optB88-vdW and RPBE are single points on those structures. optB88-vdW is close kin to rev-vdW-DF2, so their agreement shows little. RPBE has no dispersion, so it binds large fragments too weakly, to the slab and to each other. A star marks what is adsorbed. Energies are electronic, with no zero-point energy unless they say so. PET-MAD ran with D3 dispersion. The slab is Al32Ni32, with its lowest 32 atoms held, in a cell of 0.94 nm² by 22.5 Å, with a dipole correction. Its k-mesh is 2×2 shifted for structures and 3×3 for energies, which are extrapolated from a Gaussian smearing of 0.2 eV. Each energy had a search for lower electronic states. rev-vdW-DF2's also tested for a magnet, and the other methods have spin only where it found one. In a bond or a structure the slab's atoms are marked (s) and the layer's (l), and z is from the slab's highest atom under the layer alone. Atoms count as bonded within 1.22 times the sum of their covalent radii plus 0.1 Å, and hollows of different stacking aren't told apart. Wavenumbers are with the slab held still, so by the reduced mass the stretch of a bond to one of its atoms is too low, by up to about half where that atom is much the lighter. The layer is held still too, so the stretch of a heavy atom's bond to one of its light atoms can be several times too low. The layer's copies are spectators, and whatever the equation names is added to them. Every structure has that same count, which stay whole on the slab but are arranged anew, and its energy is taken against the layer alone, as its own search arranged it, which needn't be the lowest way. What is added can squeeze the spectators into the rest of a small cell, which can cost more than on a wide face at this coverage. Only a metal atom that is added, bare or in a complex, may bond to spectators, and not if one of its ligands is their like. Any other bond to one counts as another species, and so as another step. Whether such a layer would form, or last at a process's temperature, isn't tested here. Each reactant and product is at its lowest found, in a cell of its own with the whole layer.", "the_layer_alone_in_rev-vdW-DF2": {"copies_by_their_bonds": {"N to 2 Al and 1 Ni": 6}}, "search": "The learned potential PET-MAD began 18 scans and 40 guesses with the bonds half made, tried tops in 112 further arrangements of the spectators, and refined the lowest. DFT tried 3 of its lowest paths, and a lower one may exist. Moves between sites, of the spectators too, are taken to be faster than the step.", "known_errors": ["Against 15 barriers of small molecules on Ru, Rh, Ir and NiAl, derived from measurements (three are those of functionals that match molecular beams, one of them RPBE), the mean absolute error was 0.41 eV (46% of the mean size) in rev-vdW-DF2, 0.50 (55%) in r²SCAN+rVV10, 0.35 (39%) in optB88-vdW and 0.16 (18%) in RPBE. On average rev-vdW-DF2 put the 7 from the gas 0.56 eV (77%) too low, the 5 splittings on the surface 0.29 eV (31%) too low and the 3 recombinations 0.28 eV (22%) too high. In rev-vdW-DF2, 29 differences between them of over 0.2 eV (0.87 on average) were 58% off, and 86% had the right sign. So rev-vdW-DF2 missed our pass mark (0.2 eV and 25%, with differences under 50% off and 85% right in sign). RPBE met it. Trends between faces are barely tested. No measured case had a halogen, a precursor or a large ligand, or was on Mo or a silicide.", "That check is of clean faces. Among spectators only two values were checked, water's binding among O on Ru and CO's barrier to burning among O on Rh (with 0.44 of a layer, against the measured 0.5), and the mean absolute error was 0.18 eV (20% of the mean size) in rev-vdW-DF2, 0.33 (37%) in r²SCAN+rVV10, 0.18 (21%) in optB88-vdW and 0.27 (30%) in RPBE. These are too few for a pass.", "A lower arrangement may exist. A fragment that is no step's reactant has seldom had such a start.", "Of 161 random states and tops on covered faces, a search twice as long from another seed found one lower by over 0.1 eV for 29 (18%), by 1.12 eV at most, and only a higher one for 25. It found one for 1 of the 2 that had none.", "In 14 random cases with no spin in the narrower cells, VASP's r²SCAN+rVV10 gave the saddles' heights over their two ends within 0.008 eV of this program's on average (1.0% of their mean size), and 0.04 eV at worst."], "outcome": "The top is a saddle that was converged on DFT's forces, with a negative curvature along its mode. DFT relaxations from its two sides gave the structures before and after it. Those could stop at 0.05 eV/Å, so either may be a shelf and no true minimum.", "top_above_the_reactants_eV": {"covered": {"rev-vdW-DF2": 0.95, "r²SCAN+rVV10": 0.94, "optB88-vdW": 1.01, "RPBE": 1.14, "range": "0.20 eV, 20% of their mean size (0.07 eV without RPBE)"}, "clean": {"rev-vdW-DF2": 1.14, "r²SCAN+rVV10": 1.2, "optB88-vdW": 1.14, "RPBE": 1.26}}, "top_above_the_free_molecule_eV": {"covered": {"rev-vdW-DF2": 0.36, "r²SCAN+rVV10": 0.35, "optB88-vdW": 0.33, "RPBE": 0.92, "range": "0.59 eV, 120% of their mean size (0.03 eV without RPBE)", "signs": "agree"}, "clean": {"rev-vdW-DF2": 0.26, "r²SCAN+rVV10": 0.22, "optB88-vdW": 0.25, "RPBE": 0.78}}, "top_above_the_products_eV": {"covered": {"rev-vdW-DF2": 1.18, "r²SCAN+rVV10": 1.48, "optB88-vdW": 1.14, "RPBE": 1.05, "range": "0.43 eV, 35% of their mean size (0.34 eV without RPBE)"}, "clean": {"rev-vdW-DF2": 1.02, "r²SCAN+rVV10": 1.12, "optB88-vdW": 1.03, "RPBE": 0.94}}, "reaction_energy_eV": {"covered": {"rev-vdW-DF2": -0.24, "r²SCAN+rVV10": -0.54, "optB88-vdW": -0.13, "RPBE": 0.08, "range": "0.62 eV, 251% of their mean size (0.41 eV without RPBE)", "signs": "differ, but only by RPBE's"}, "clean": {"rev-vdW-DF2": 0.12, "r²SCAN+rVV10": 0.07, "optB88-vdW": 0.11, "RPBE": 0.32}}, "rise_of_the_top_from_the_clean_face_eV": {"rev-vdW-DF2": 0.1, "r²SCAN+rVV10": 0.13, "optB88-vdW": 0.08, "RPBE": 0.14, "range": "0.06 eV, 53% of their mean size (0.05 eV without RPBE)", "signs": "agree"}, "rates": {"about": "By transition-state theory, at kT/h over the highest in free energy of the top and the two sides, with no tunnelling, diffusion or count of equivalent paths. Where two fragments meet, a constant is per site, and is to be multiplied by both coverages. The adsorbate's atoms vibrate harmonically on a rigid slab, with imaginary modes and those under 50 cm⁻¹ raised to that, which understates the entropy of what is loosely bound. They leave out the layer's own vibrations and the entropy of its arrangements.", "°C": [200, 300, 400], "forward": {"rev-vdW-DF2_zero_point_change_to_the_top_eV": -0.24, "rev-vdW-DF2_prefactor_over_the_top_at_300_°C_per_s": "3.0e+12", "log10_rate_constant_per_s": {"rev-vdW-DF2": [4.9, 6.3, 7.3], "r²SCAN+rVV10": [4.9, 6.3, 7.3], "optB88-vdW": [4.2, 5.7, 6.8], "RPBE": [2.9, 4.6, 5.8], "range": [2.0, 1.7, 1.5], "range_without_RPBE": [0.7, 0.6, 0.5]}}, "backward": {"rev-vdW-DF2_zero_point_change_to_the_top_eV": -0.09, "rev-vdW-DF2_prefactor_over_the_top_at_300_°C_per_s": "2.6e+13", "log10_rate_constant_per_s": {"rev-vdW-DF2": [1.6, 3.8, 5.3], "r²SCAN+rVV10": [-1.5, 1.1, 3.0], "optB88-vdW": [2.1, 4.2, 5.6], "RPBE": [3.0, 4.9, 6.3], "range": [4.5, 3.8, 3.3], "range_without_RPBE": [3.6, 3.1, 2.6]}}, "from_the_gas": {"about": "Of an ideal gas that is trapped at every collision, and then either leaves or takes this step, on 15 sites a nm². It assumes a free way to where the path begins, which may be a ready hole in the layer, so the real chance may be orders of magnitude lower.", "collisions_per_site_and_s_at_10_Pa": [20000.0, 18000.0, 16000.0], "log10_chance_per_collision_if_the_way_in_is_free": {"rev-vdW-DF2": [-5.4, -4.9, -4.5], "r²SCAN+rVV10": [-5.3, -4.8, -4.4], "optB88-vdW": [-5.1, -4.7, -4.3], "RPBE": [-11.4, -9.8, -8.7], "range": [6.3, 5.1, 4.4], "range_without_RPBE": [0.3, 0.2, 0.2]}}}, "in_rev-vdW-DF2": {"apart": {"NH3*": "N to 1 Al", "H*": "H to 2 Ni", "NH2*": "N to 1 Al and 1 Ni"}, "along_the_path": {"before": {"eV_against_the_top_on_the_structures_mesh": -0.88, "parting_N1–H4_Å": 1.03, "bonded": "N to 1 Al"}, "top": {"eV_against_the_top_on_the_structures_mesh": 0.0, "parting_N1–H4_Å": 1.54, "bonded": "N to 1 Al; H to 1 Ni"}, "after": {"eV_against_the_top_on_the_structures_mesh": -1.27, "parting_N1–H4_Å": 2.82, "bonded": "N to 2 Al; H to 2 Ni"}}, "at_the_top": {"bonds_to_the_slab_Å": {"N1–Al(s)": [1.94], "H4–Ni(s)": [1.68]}, "own_bonds_Å": {"N1–H2": 1.02, "N1–H3": 1.02}, "bader_charge_e": -0.59, "bader_charges_e": {"N1": -1.27, "H2": 0.34, "H3": 0.34, "H4": -0.0}, "work_function_eV": {"the_layer_alone": 3.47, "with_it": 3.24}, "wavenumbers_cm-1": "985i 139 190 364 441 536 590 804 1017 1466 3341 3455", "to_the_nearest_spectators_Å": ["H3–H(l) 2.39", "H2–H(l) 2.94", "H4–N(l) 3.37"], "structure_Å": "N1 0.00 0.00 1.70; H2 0.24 -0.77 2.34; H3 -0.22 0.84 2.24; H4 -1.26 -0.39 0.89; Al(s) 0.64 0.12 -0.12; Ni(s) -1.93 -0.04 -0.60; H(l) -0.97 3.07 1.82; H(l) 2.20 -2.89 1.77; N(l) -1.26 -3.76 0.77"}}, "notes_on_the_results": {"doubts": ["NH3*, with the layer, moves an atom of the slab by about 1.08 Å, so it doesn't simply lie on the face as that was cut."]}, "run_times": ["a search for a fragment's layers with the learned potential PET-MAD (96 atoms): 1,318 s on 16 vCPUs (AMD EPYC).", "anneals by molecular dynamics, and relaxations with a learned potential, and not DFT (76 atoms): 93 s on one shared H100.", "relaxations with a learned potential, and not DFT (76 atoms): 1 s on one shared H100.", "rev-vdW-DF2 relaxation of a slab in our DFT code, 5 runs (76 atoms): 26 to 61 s each on 16 vCPUs (AMD EPYC, Intel Xeon).", "rev-vdW-DF2 single point on a slab in our DFT code, with a search for lower electronic states, 3 runs (76 to 80 atoms): 14 to 180 s each on 16 vCPUs (AMD EPYC).", "a search for a fragment's poses with the learned potential PET-MAD (68 atoms): 66 s on 16 vCPUs (AMD EPYC).", "a search for a step's saddles with the learned potential PET-MAD, 2 runs (68 to 80 atoms): 478 to 723 s each on 16 vCPUs (AMD EPYC).", "a search for a fragment's poses among spectators with the learned potential PET-MAD (80 atoms): 308 s on 16 vCPUs (Intel Xeon).", "rev-vdW-DF2 search for a saddle and its ends in our DFT code, with the learned potential PET-MAD choosing the steps (80 atoms): 556 s on 16 vCPUs (AMD EPYC).", "r²SCAN+rVV10 single point on a slab in our DFT code, with a search for lower electronic states, 2 runs (76 to 80 atoms): 74 to 77 s each on 16 vCPUs (AMD EPYC).", "optB88-vdW single point on a slab in our DFT code, with a search for lower electronic states, 2 runs (76 to 80 atoms): 23 to 39 s each on 16 vCPUs (AMD EPYC, Intel Xeon).", "RPBE single point on a slab in our DFT code, with a search for lower electronic states, 2 runs (76 to 80 atoms): 20 to 21 s each on 16 vCPUs (AMD EPYC).", "rev-vdW-DF2 force constants of an adsorbate by finite differences in our DFT code (80 atoms): 389 s on 16 vCPUs (Intel Xeon)."]}